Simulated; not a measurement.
{"formula": "BaRhAl", "space_group": "Pnma", "property": "relaxed structure and formation energy", "method": {"name": "r²SCAN", "program": "dft", "known_error": "On alloys and other crystals with few anions or none in our tests, it missed measured formation enthalpies by 0.05 eV per atom and volumes by 1.5% on average. Its competing phases and elements may have used any of our builds. Put on one zero, their energies agreed within 0.13 meV per atom in nine of ten, but about one magnetic run in fifty ended in another state."}, "notes": ["The hull is built from a list of measured and predicted phases of these elements, in the same method. Most of those were relaxed by a learned potential and then loosely by DFT, which in a few left the potential's cell as it was.", "In our tests the cohesive energies of 22 transition metals missed by 0.4 eV per atom on average, and a compound carries its elements' errors in proportion.", "The states at the Fermi level are averaged over about 0.1 eV.", "The formation energy is relative to bcc Ba, fcc Rh and fcc Al.", "Our list of phases has no other structure of this formula, so none was compared."], "caution": "Some of these results are doubtful; see the notes after them.", "values": {"formation_energy_eV_per_atom": -0.51, "energy_above_hull_meV_per_atom": 267, "cohesive_energy_eV_per_atom": 4.2, "band_gap_eV": 0.0, "states_at_fermi_level_per_eV_per_atom": 0.62, "unenhanced_sommerfeld_coefficient_mJ_per_K2_per_mol_of_atoms": 1.47, "density_g_per_cm3": 5.73, "volume_Å3_per_atom": 25.8, "magnetic_order": "none", "dimensions_of_bonding": 3, "is_polar": false, "nearest_neighbours_Å": {"Rh–Al": 2.45, "Ba–Rh": 3.3}, "neighbours": {"Ba": "5 Rh (1 at 3.30, 2 at 3.34 and 2 at 3.43 Å), 6 Al at 3.46 to 3.81 Å and 6 Ba (2 at 4.04, 2 at 4.14 and 2 at 4.17 Å)", "Rh": "3 Al at 2.45 Å and 5 Ba (1 at 3.30, 2 at 3.34 and 2 at 3.43 Å)", "Al": "3 Rh at 2.45 Å, 2 Al at 2.80 Å and 6 Ba at 3.46 to 3.81 Å"}, "lowest_mixture_of_other_formulas": [{"formula": "RhAl", "space_group": "Pm-3m", "share_of_atoms": 0.667, "formation_energy_eV_per_atom": -1.167, "structure_is_from": "the Materials Project"}, {"formula": "Ba", "share_of_atoms": 0.333}], "energy_above_that_mixture_meV_per_atom": 267}, "structure": {"cell": {"a": 7.636, "b": 4.174, "c": 9.713}, "sites": [["Ba", "4c", 0.0322, 0.25, 0.1824], ["Rh", "4c", 0.3007, 0.25, 0.9168], ["Al", "4c", 0.1151, 0.25, 0.5322]], "relaxed_in": "r²SCAN", "before_relaxation": {"source": "a guess, made by putting other elements into a known structure and scaling its cell", "space_group": "Pnma", "cell": {"a": 7.553, "b": 4.454, "c": 8.482}, "sites": [["Ba", "4c", 0.0227, 0.25, 0.1815], ["Rh", "4c", 0.2817, 0.25, 0.8789], ["Al", "4c", 0.1557, 0.25, 0.5698]]}}, "notes_on_the_results": {"notes": ["DFT reaches this structure both by itself and after a learned potential has taken the relaxation's first steps. No distortion of lower symmetry was looked for, except any that an order of spins or orbitals brings, so the crystal may be unstable against one.", "The crystal's relaxation moved far from the starting structure.", "No lower state came from starting with parallel spins."]}, "run_times": {"relaxation_and_ground_state": ["The learned potential PET-MAD, first guess at the structure, which DFT may not use (12 atoms): 15 s on 4 vCPUs (AMD EPYC).", "r²SCAN single point, 5 runs (12 atoms): from 13 s (120 k-points, light settings) to 24 s (120 k-points, spin-polarised, light settings) on 4 vCPUs (AMD EPYC), summing to 98 s.", "r²SCAN single point (12 atoms, 280 k-points): 10 s on 16 vCPUs (AMD EPYC).", "r²SCAN relaxation, 2 runs (12 atoms): 7 s (60 k-points, 2 steps) and 12 s (120 k-points, 6 steps) on 16 vCPUs (AMD EPYC).", "r²SCAN relaxation (12 atoms, 54 k-points, 8 steps): 26 s on 4 vCPUs (AMD EPYC).", "r²SCAN single point with band energies (12 atoms, 144 k-points, bands at 156 k-points): 11 s on 16 vCPUs (AMD EPYC).", "Together these used 20 vCPU-minutes."]}}